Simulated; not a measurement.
{"formula": "Ca2MgIr4Sn3", "space_group": "P-4m2", "property": "optical response and colour of a metal", "method": {"name": "r²SCAN", "program": "dft", "known_error": "In our tests on 21 metals, its reflectance near 633 nm missed the measured one by 4 percentage points in the median, but by 19 to 28 in copper, TiN and AuAl₂, and in an earlier test by 38 in VN."}, "notes": ["The spectrum is that of independent particles, without local fields or spin–orbit coupling. The free electrons' damping isn't calculated, but taken as 0.1 eV. The transitions between bands are smeared by 0.1 eV, and their lifetimes, which would smooth peaks and dips, are left out.", "A reflectance is a flat surface's at normal incidence, and the colour is that of its mirror reflection in daylight. They and ε are means over polarisations. The film is free-standing and has that mean ε, and the sunlight is AM1.5G. The sphere is far smaller than the wavelength, and a value for a range is a mean over photon energy.", "The lowest plasmon is taken as the first energy at which ε₁ rises through zero with an ε₂ under 2, or under 5 if that zero is sharp. The strongest peak of energy loss can lie far higher. Over 8 eV ε₁ often grazes zero, so the plasmon can be many eV wide, and another zero could have counted. Its energy hasn't been tested against measurement."], "structure": {"cell": {"a": 4.305, "c": 11.274}, "sites": [["Ca", "2g", 0, 0.5, 0.2523], ["Mg", "1a", 0, 0, 0], ["Ir", "1c", 0.5, 0.5, 0.5], ["Ir", "1d", 0, 0, 0.5], ["Ir", "2g", 0, 0.5, 0.8614], ["Sn", "1b", 0.5, 0.5, 0], ["Sn", "2g", 0, 0.5, 0.631]], "relaxed_in": "r²SCAN", "starting_structure": "a calculated one from the Alexandria database"}, "values": {"unscreened_plasma_energy_of_free_electrons_eV": 3.58, "least_unscreened_plasma_energy_over_polarisations_eV": 3.3, "polarisation_of_plasmon_and_onset": "across c", "lowest_plasmon_eV": 15.27, "interband_onset_eV": null, "reflectance_percent": {"450 nm": 52, "550 nm": 53, "633 nm": 58, "650 nm": 58}, "permittivity_at_633_nm": {"ε1": -3.7, "ε2": 20}, "interband_ε2": {"0.5 eV": 69, "0.75 eV": 39, "1 eV": 33, "1.25 eV": 27, "1.5 eV": 21, "2 eV": 19, "3 eV": 10, "5 eV": 5.6}, "plasmonic_quality_−ε1/ε2_at_633_nm": 0.18, "colour_CIELAB": {"L*": 79, "a*": 2, "b*": 2, "C*": 3}, "sunlight_absorbed_by_an_opaque_piece_percent": 42, "daylight_through_a_10_nm_film_percent": 27, "width_of_hyperbolic_range_eV": 0.0, "absorption_of_a_small_sphere_in_water_um2_per_um3": {"400 to 700 nm": 20, "700 to 1350 nm": 5.3}, "mean_interband_ε2_from_800_to_2500_nm": 35}, "ground_state": {"method": "r²SCAN", "program": "dft", "energy_above_hull_meV_per_atom": 52, "magnetic_order": "none"}, "notes_on_the_results": {"notes": ["The free electrons' plasma energy is 3.58 eV (3.7 across c and 3.3 along c). The plasmon is given for light polarised across c, where the crystal conducts best. That polarisation's ε₁ first rises through zero at 0.84 eV, but with an ε₂ of 22 that is too damped to count as a plasmon. The lowest zero that is sharp, or has little loss, is the plasmon at 15.27 eV.", "Up to 8 eV, the mean ε₂ of the transitions between bands has a local peak of 71 at 0.4 eV. For light polarised across c, the ε₂ of the transitions between bands is already over 1 at 0.3 eV, the lowest energy that is looked at, so no onset is given. A clear window, in which it stays under 1 just above the plasmon, is looked for only where the plasmon lies under 5 eV.", "The absorption of a small sphere of it in water has no strong, clear peak between 0.5 and 5 eV, but rises to 61 μm² per μm³ by 5 eV. The sphere's plasmon needs ε₁ near −3.5 and a small ε₂.", "From 5.66 eV to 6.69 eV, ε₁ is negative for one polarisation and positive for another, and that is the widest of several such stretches. But to count as hyperbolic it has to be larger in size than ε₂ in both, and no such range is 0.05 eV wide. Within that stretch it comes nearest at 5.84 eV, where ε is 0.68 + 5.2i across c and −0.44 + 5.4i along c."]}, "run_times": {"this_property": ["r²SCAN single point with independent-particle optics (10 atoms, 294 k-points, 147-point k-mesh for the optics, 164 bands, k·p interpolation between the k-points): 2.2 min on 4 vCPUs (AMD EPYC)."]}}